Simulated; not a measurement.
{"material": "amorphous SiO₂/largely crystalline HfO₂ with an oxide layer of Mo, at 3.6×10¹⁴ cations/cm²", "family": "thinner and thicker dipole layers between amorphous silica and largely crystalline hafnia", "design": {"dopant": "Mo", "codopant": null, "share": 50, "cations": 4}, "added_cations_1e14_per_cm2": {"Mo": 3.63}, "method": "Learned potentials made this structure. NEP89 quenched the two films, and PET-MAD relaxed them, and then, with every mass set to 25 u, melted the middle of the stack at 5000 K, held it at 3200 K for 4.5 ps, cooled it to 1400 K in 9 ps and then to 100 K, and relaxed it. r²SCAN at 500 eV (PAW, Γ point, dipole correction) then relaxed it for up to 12 steps, towards 0.12 eV/Å. Atoms tagged 0 stayed where the potentials put them, and those tagged 2 moved as one body. The undoped stacks' and crystalline oxides' values were calculated beforehand in the DFT code, with the same PAW files. A threshold shift is the vacuum step of a blank, which is the same stack with a layer of HfO₂, less this stack's. The blank's layer has as many cations as this one. What HSE06 adds to the blank is taken from a blank with eight. No cell was tested for whether bonds still join the silica to the hafnia.", "check_against_measurements": "At this dose the method failed its check. With La, Al and Y, mean shifts from the blank were 0.165 V off, where predicting no shift gives 0.166, though the three came out in the measured order. From the stack with no layer, which wasn't the check's zero, they were 0.05 V off. The measured values were interpolated or scaled from other doses, and the other elements and quantities are unchecked at this one. No measured shift was compared for Mo.", "limits": "There is no silicon channel, gate metal or fixed charge, and the layer was put at the interface by hand. The potentials have no explicit long-range electrostatics. PET-MAD's energies favour large dipoles more than r²SCAN's do, so it probably exaggerates differences between layers. The slab's free faces can set its gap. The melt's height is fixed by an assumed volume for each oxide, which the added thickness mostly repeats.", "note": "This is one small glass. Its step scatters from glass to glass by 0.6 to 1.2 V, depending on the layer, so only the mean of many is a prediction. A state's shares are as the DFT code divides it among the atoms, and another division would give other shares.", "zero_of_the_shifts": "The blank only adds HfO₂ to HfO₂, which should shift nothing, yet its vacuum step lies 0.21 ± 0.05 V from that of the stack with no layer, for an unknown cause. So the zero of these shifts is unsure by about that much, and those from the blank were mostly more negative than the measured ones. This layer's mean shift is negative from the blank and positive from the stack with no layer, so the calculation doesn't show which way it moves a threshold.", "r2SCAN": {"vacuum_step_hafnia_less_silica_eV": -1.353, "slab_gap_eV": 2.204, "highest_filled_state_shares": {"Si": 0.0, "O": 0.94, "Hf": 0.06, "Mo": 0.0}, "lowest_empty_state_shares": {"Si": 0.0, "O": 0.39, "Hf": 0.04, "Mo": 0.56}, "threshold_shift_V": -0.815, "largest_force_left_eV_per_angstrom": 0.074, "dopants": {"Mo": {"effective_coordination_number": 4.01, "oxygen_bond_angstrom": 1.785, "share_of_its_oxygens_on_Si": 0.29, "share_of_its_oxygens_on_Hf": 0.53}}, "Si_O_Si_bridges": 44, "oxygens_on_one_Si": 8, "O_O_bonds": 0}, "structure_from_the_learned_potentials": {"cell_angstrom": [10.5, 10.5, 29.0], "elements": "Si Si O O Si O Si O Si Si O O O O O O Si O O Si O O Si O O O O O Si O O O O Si O O Si Si O O Si O Si Si O O Si Si O O O O O O Si O O O O O O O Si O O Si O Si Si O O Si O O O O O O Hf O Hf O O O Hf O O O O O O O Hf O O Hf O O O Hf O Hf Hf Hf Hf O Hf O Hf Hf O Hf O O O O O Hf O O Hf Hf O O Hf Hf O O O O O O O O O Hf Hf O O O Hf O Hf Hf O O O O O O Mo O Mo Mo O Mo O O O O", "tags": "0101000011100001110111100100111111100110000111000101011000111001111011102221111221112111112212221111212212212112212121122121211112111222112111121111111111111111", "positions_angstrom": [[4.026, 0.804, 6.122], [7.924, 5.42, 13.127], [7.85, 9.579, 5.276], [7.86, 6.923, 9.76], [6.425, 9.243, 6.033], [7.815, 1.216, 8.489], [9.622, 6.257, 5.951], [5.628, 2.714, 8.769], [4.39, 8.238, 10.464], [2.902, 2.425, 10.814], [8.916, 5.096, 11.875], [0.784, 2.546, 5.431], [5.471, 4.987, 5.482], [0.204, 5.222, 5.25], [9.85, 6.064, 7.57], [1.758, 9.538, 9.002], [6.988, 2.17, 9.503], [0.36, 1.049, 13.54], [6.724, 6.075, 7.543], [6.435, 6.472, 9.084], [10.35, 4.522, 9.751], [3.578, 3.732, 10.143], [9.244, 3.926, 10.792], [9.876, 7.841, 5.604], [8.093, 5.905, 5.441], [4.746, 9.808, 10.38], [2.8, 4.302, 5.37], [1.184, 4.244, 7.443], [8.728, 8.23, 13.579], [6.522, 1.284, 10.768], [1.473, 6.548, 8.816], [2.115, 1.678, 9.594], [4.825, 2.709, 15.589], [4.744, 4.045, 9.063], [5.731, 5.146, 9.715], [3.598, 0.368, 7.655], [8.024, 10.09, 8.399], [1.47, 8.027, 9.574], [5.259, 7.578, 9.264], [4.524, 2.376, 5.966], [1.084, 0.961, 5.734], [5.212, 10.276, 5.649], [9.383, 9.387, 5.845], [8.828, 8.079, 10.423], [9.811, 2.657, 11.635], [3.972, 1.442, 11.467], [1.238, 4.073, 5.831], [2.177, 0.593, 8.444], [4.113, 4.438, 7.623], [5.699, 10.386, 12.782], [6.049, 7.687, 5.635], [2.815, 7.863, 10.5], [2.629, 0.649, 5.253], [8.276, 9.49, 9.849], [6.46, 10.402, 14.203], [6.734, 9.429, 7.635], [9.28, 9.691, 7.451], [1.032, 0.646, 7.322], [7.958, 3.387, 9.968], [1.858, 2.761, 11.98], [2.655, 6.751, 16.859], [10.432, 10.447, 5.152], [4.257, 4.004, 6.065], [7.599, 8.613, 17.427], [6.487, 5.769, 12.47], [0.472, 2.431, 12.739], [10.443, 7.992, 10.214], [0.467, 5.274, 8.463], [5.253, 0.482, 11.364], [8.522, 8.168, 11.99], [0.357, 3.606, 13.89], [6.55, 6.152, 5.948], [5.516, 9.795, 23.036], [7.982, 8.376, 21.693], [2.966, 9.919, 23.149], [10.119, 2.124, 18.229], [2.754, 4.277, 15.667], [0.328, 1.286, 21.175], [0.774, 0.511, 18.024], [10.489, 9.947, 23.192], [9.818, 1.372, 22.839], [1.72, 9.941, 19.395], [0.286, 8.225, 21.219], [4.092, 6.916, 19.151], [9.585, 4.71, 22.706], [2.137, 4.069, 18.601], [6.464, 10.075, 19.399], [8.938, 4.721, 18.998], [9.848, 6.723, 17.738], [0.352, 4.733, 20.97], [3.077, 6.576, 23.077], [8.006, 4.524, 21.522], [3.448, 2.914, 17.257], [0.581, 3.035, 22.986], [8.45, 6.402, 23.167], [6.737, 9.98, 21.466], [2.092, 1.435, 16.77], [0.931, 6.251, 14.658], [1.528, 6.624, 19.436], [0.779, 10.077, 14.802], [5.545, 1.32, 21.23], [5.709, 8.122, 18.836], [4.221, 8.258, 22.587], [1.911, 3.031, 21.46], [3.691, 10.309, 16.232], [2.734, 8.286, 21.173], [1.622, 9.982, 21.543], [8.422, 6.683, 14.052], [4.273, 1.072, 22.84], [5.65, 1.507, 19.166], [9.785, 10.462, 16.391], [9.643, 8.051, 22.744], [0.39, 6.462, 23.048], [5.446, 8.317, 20.923], [2.811, 4.824, 21.232], [4.639, 4.583, 17.57], [5.798, 1.762, 23.848], [3.957, 4.924, 19.418], [7.386, 1.145, 17.466], [8.668, 2.982, 23.548], [6.947, 6.35, 21.649], [8.362, 3.067, 18.054], [8.056, 0.892, 22.118], [4.13, 2.837, 19.379], [4.34, 4.959, 22.741], [2.41, 8.067, 18.284], [7.066, 2.768, 19.485], [5.396, 3.063, 12.909], [7.115, 6.746, 19.541], [3.497, 3.036, 22.91], [9.392, 10.075, 18.965], [5.99, 6.878, 17.141], [4.936, 7.724, 11.903], [5.569, 6.788, 23.023], [2.751, 1.168, 21.318], [1.704, 6.486, 21.478], [4.434, 6.096, 16.207], [5.322, 5.049, 20.985], [6.029, 4.315, 23.528], [4.532, 1.187, 17.521], [0.346, 5.205, 18.655], [7.58, 4.408, 16.842], [7.961, 6.157, 17.761], [6.858, 2.829, 22.608], [4.285, 7.35, 14.53], [0.12, 4.408, 16.681], [3.49, 5.43, 12.608], [7.691, 9.325, 14.216], [4.154, 9.028, 17.756], [5.452, 10.043, 15.393], [4.8, 6.336, 13.134], [10.219, 8.666, 13.994], [1.058, 4.674, 15.197], [8.402, 10.158, 17.549], [7.748, 4.096, 14.053], [6.115, 3.142, 14.409], [1.61, 9.414, 16.829], [2.677, 10.122, 14.529], [5.343, 5.08, 14.671], [7.004, 1.445, 14.464]]}, "structure_after_r2SCAN": {"cell_angstrom": [10.5, 10.5, 29.0], "elements": "Si Si O O Si O Si O Si Si O O O O O O Si O O Si O O Si O O O O O Si O O O O Si O O Si Si O O Si O Si Si O O Si Si O O O O O O Si O O O O O O O Si O O Si O Si Si O O Si O O O O O O Hf O Hf O O O Hf O O O O O O O Hf O O Hf O O O Hf O Hf Hf Hf Hf O Hf O Hf Hf O Hf O O O O O Hf O O Hf Hf O O Hf Hf O O O O O O O O O Hf Hf O O O Hf O Hf Hf O O O O O O Mo O Mo Mo O Mo O O O O", "tags": "0101000011100001110111100100111111100110000111000101011000111001111011102221111221112111112212221111212212212112212121122121211112111222112111121111111111111111", "positions_angstrom": [[4.026, 0.804, 6.122], [7.999, 5.405, 13.145], [7.85, 9.579, 5.276], [7.842, 6.928, 9.779], [6.425, 9.243, 6.033], [7.815, 1.216, 8.489], [9.622, 6.257, 5.951], [5.628, 2.714, 8.769], [4.382, 8.209, 10.471], [2.924, 2.407, 10.82], [8.973, 5.084, 11.885], [0.784, 2.546, 5.431], [5.471, 4.987, 5.482], [0.204, 5.222, 5.25], [9.85, 6.064, 7.57], [1.763, 9.533, 8.996], [6.989, 2.166, 9.507], [0.416, 1.103, 13.641], [6.724, 6.075, 7.543], [6.43, 6.469, 9.082], [10.361, 4.501, 9.746], [3.584, 3.718, 10.146], [9.277, 3.902, 10.807], [9.876, 7.841, 5.604], [8.093, 5.905, 5.441], [4.76, 9.772, 10.425], [2.8, 4.302, 5.37], [1.184, 4.244, 7.443], [8.795, 8.23, 13.587], [6.529, 1.262, 10.76], [1.472, 6.543, 8.82], [2.121, 1.666, 9.606], [4.879, 2.693, 15.586], [4.744, 4.041, 9.063], [5.733, 5.141, 9.715], [3.598, 0.368, 7.655], [8.024, 10.09, 8.399], [1.466, 8.025, 9.57], [5.238, 7.563, 9.254], [4.524, 2.376, 5.966], [1.084, 0.961, 5.734], [5.212, 10.276, 5.649], [9.383, 9.387, 5.845], [8.827, 8.082, 10.424], [9.858, 2.655, 11.681], [3.994, 1.424, 11.473], [1.238, 4.073, 5.831], [2.177, 0.593, 8.444], [4.113, 4.438, 7.623], [5.747, 10.384, 12.803], [6.049, 7.687, 5.635], [2.802, 7.863, 10.511], [2.629, 0.649, 5.253], [8.271, 9.492, 9.853], [6.522, 10.392, 14.217], [6.734, 9.429, 7.635], [9.28, 9.691, 7.451], [1.032, 0.646, 7.322], [7.977, 3.359, 10.007], [1.905, 2.743, 12.007], [2.803, 6.799, 16.916], [10.432, 10.447, 5.152], [4.257, 4.004, 6.065], [7.705, 8.645, 17.51], [6.558, 5.75, 12.492], [0.526, 2.461, 12.789], [10.436, 7.992, 10.195], [0.467, 5.274, 8.463], [5.274, 0.463, 11.381], [8.575, 8.175, 12.001], [0.456, 3.684, 13.899], [6.55, 6.152, 5.948], [5.634, 9.831, 23.084], [8.1, 8.412, 21.742], [3.084, 9.954, 23.198], [10.265, 2.187, 18.26], [2.882, 4.327, 15.704], [0.442, 1.33, 21.223], [0.87, 0.54, 18.079], [10.607, 9.982, 23.24], [9.936, 1.408, 22.888], [1.825, 9.979, 19.452], [0.4, 8.246, 21.269], [4.224, 6.951, 19.211], [9.702, 4.745, 22.755], [2.27, 4.106, 18.643], [6.602, 10.116, 19.445], [9.073, 4.752, 19.047], [9.973, 6.759, 17.783], [0.472, 4.771, 21.022], [3.195, 6.612, 23.125], [8.124, 4.56, 21.571], [3.566, 2.945, 17.296], [0.699, 3.071, 23.034], [8.568, 6.438, 23.215], [6.855, 10.016, 21.514], [2.207, 1.458, 16.844], [1.109, 6.322, 14.7], [1.655, 6.646, 19.479], [0.846, 10.089, 14.856], [5.663, 1.356, 21.279], [5.833, 8.158, 18.879], [4.339, 8.294, 22.636], [2.029, 3.067, 21.508], [3.784, 10.35, 16.287], [2.851, 8.321, 21.222], [1.74, 10.018, 21.591], [8.506, 6.675, 14.057], [4.39, 1.108, 22.888], [5.774, 1.548, 19.215], [9.863, 10.485, 16.458], [9.761, 8.087, 22.792], [0.508, 6.497, 23.096], [5.561, 8.361, 20.968], [2.929, 4.859, 21.281], [4.758, 4.609, 17.609], [5.916, 1.798, 23.896], [4.08, 4.961, 19.462], [7.497, 1.206, 17.512], [8.786, 3.017, 23.596], [7.065, 6.386, 21.698], [8.491, 3.102, 18.109], [8.174, 0.928, 22.167], [4.254, 2.874, 19.426], [4.458, 4.995, 22.79], [2.532, 8.102, 18.342], [7.186, 2.806, 19.542], [5.477, 3.007, 12.916], [7.234, 6.778, 19.593], [3.615, 3.072, 22.959], [9.482, 10.167, 19.058], [6.118, 6.893, 17.191], [4.93, 7.647, 11.893], [5.687, 6.824, 23.072], [2.869, 1.203, 21.367], [1.822, 6.522, 21.527], [4.566, 6.118, 16.238], [5.444, 5.074, 21.036], [6.147, 4.35, 23.576], [4.668, 1.232, 17.558], [0.477, 5.235, 18.683], [7.714, 4.436, 16.897], [8.091, 6.18, 17.819], [6.976, 2.865, 22.657], [4.386, 7.317, 14.55], [0.27, 4.477, 16.699], [3.577, 5.336, 12.672], [7.733, 9.296, 14.231], [4.269, 9.082, 17.824], [5.516, 10.045, 15.415], [4.873, 6.291, 13.151], [10.275, 8.695, 14.018], [1.198, 4.731, 15.206], [8.491, 10.204, 17.638], [7.815, 4.082, 14.07], [6.184, 3.121, 14.416], [1.688, 9.44, 16.895], [2.741, 10.145, 14.598], [5.447, 5.056, 14.712], [7.076, 1.426, 14.483]]}, "run_times": ["melt and quench of 2 cells with the learned potential PET-MAD, 64 runs (160 atoms): 2,015 to 5,347 s each on 4 vCPUs (AMD EPYC, Intel Xeon).", "r²SCAN relaxation, 128 runs (160 atoms): 120 to 696 s each on 16 vCPUs (AMD EPYC, Intel Xeon).", "HSE06 single point, 4 runs (160 atoms): 704 to 788 s each on 16 vCPUs (AMD EPYC, Intel Xeon)."]}